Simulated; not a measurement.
{"series": "HF* → F* + H* on IrAl(110)", "what_changes": "the layer that covers the face", "about": "These values are gathered from the members' own records, and the series may have further members that aren't given here. A pair of members is compared in the methods that have both. The methods disagree on it if two put it in opposite orders, each by more than any stated margin, and it's otherwise too close to tell if one is within that margin. Signs are counted likewise. A percentage is null where the mean size is within the margin. Agreement between methods doesn't show that they're right.", "quantities": [{"quantity": "the top above the free molecule, in eV", "methods_and_checks": ["Plane-wave PAW DFT. rev-vdW-DF2 made the structures and vibrations, from starts that learned potentials proposed, and r²SCAN+rVV10, optB88-vdW and RPBE are single points on those structures. optB88-vdW is close kin to rev-vdW-DF2, so their agreement shows little. RPBE has no dispersion, so it binds large fragments too weakly, to the slab and to each other. A star marks what is adsorbed. Energies are electronic, with no zero-point energy unless they say so. PET-MAD ran with D3 dispersion. A covered cell keeps its whole layer, and no barrier to getting through that is counted. Against 15 barriers of small molecules on Ru, Rh, Ir and NiAl, derived from measurements (three are those of functionals that match molecular beams, one of them RPBE), the mean absolute error was 0.41 eV (46% of the mean size) in rev-vdW-DF2, 0.50 (55%) in r²SCAN+rVV10, 0.35 (39%) in optB88-vdW and 0.16 (18%) in RPBE. On average rev-vdW-DF2 put the 7 from the gas 0.56 eV (77%) too low, the 5 splittings on the surface 0.29 eV (31%) too low and the 3 recombinations 0.28 eV (22%) too high. In rev-vdW-DF2, 29 differences between them of over 0.2 eV (0.87 on average) were 58% off, and 86% had the right sign. So rev-vdW-DF2 missed our pass mark (0.2 eV and 25%, with differences under 50% off and 85% right in sign). RPBE met it. Trends between faces are barely tested. No measured case had a halogen, a precursor or a large ligand, or was on Mo or a silicide. That check is of clean faces. Among spectators only two values were checked, water's binding among O on Ru and CO's barrier to burning among O on Rh (with 0.44 of a layer, against the measured 0.5), and the mean absolute error was 0.18 eV (20% of the mean size) in rev-vdW-DF2, 0.33 (37%) in r²SCAN+rVV10, 0.18 (21%) in optB88-vdW and 0.27 (30%) in RPBE. These are too few for a pass."], "members": [{"member": "none", "rev-vdW-DF2": -0.25, "r²SCAN+rVV10": -0.28, "optB88-vdW": -0.26, "RPBE": 0.08}, {"member": "F*, 12 in the cell, or 11.7 a nm²", "note": "Its own record lists doubts. ", "r²SCAN+rVV10": -0.27, "optB88-vdW": 0.09, "RPBE": 0.58}]}]}